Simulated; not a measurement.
{"formula": "MgGeP2", "space_group": "P-4m2", "property": "refractive index and optical absorption", "method": {"name": "r²SCAN by independent particles, moved to HSE06's gap, without excitons, local fields, phonons or spin–orbit coupling", "program": "dft", "known_error": "In our tests on 54 crystals with direct gaps over 1.2 eV, it missed the refractive index measured below the gap by 3% on average, while Abbe numbers were about a quarter too high, and absorption near the edge was often only half the measured."}, "notes": ["The onsets share the error of HSE06's gap. In our tests on 150 semiconductors to which it gave 1 to 4 eV, HSE06 missed the measured gap by 0.3 eV on average, and was up to about 1 eV too narrow in ionic ones."], "caution": "Some of these results are doubtful; see the notes after them.", "structure": {"cell": {"a": 3.85, "c": 5.927}, "sites": [["Mg", "1a", 0, 0, 0], ["Ge", "1c", 0.5, 0.5, 0.5], ["P", "2g", 0, 0.5, 0.2693]], "relaxed_in": "r²SCAN", "starting_structure": "a calculated one from the Materials Project"}, "values": {"refractive_index_at_long_wavelengths": 2.91, "electronic_permittivity": 8.47, "refractive_index_at_589_nm": 3.07, "refractive_index_at_589_nm_by_polarisation": {"across c": 2.98, "along c": 3.25}, "birefringence_at_long_wavelengths": 0.024, "birefringence_at_589_nm": 0.273, "abbe_number": null, "onset_of_direct_absorption_at_1_per_μm_eV": 1.17, "onset_above_band_gap_eV": 0.14, "onset_of_direct_absorption_at_10_per_μm_eV": 2.71, "direct_absorption_at_589_nm_per_μm": 5.1, "efficiency_of_an_ideal_solar_cell_0.5_μm_thick_by_direct_absorption_percent": 27.5}, "ground_state": {"method": "r²SCAN", "program": "dft", "energy_above_hull_meV_per_atom": 72, "magnetic_order": "none"}, "notes_on_the_results": {"notes": ["Every transition is moved up by 0.46 eV, which makes the least direct gap 1.05 eV, as in HSE06. That is also its band gap, to within 0.02 eV.", "The transition across r²SCAN's least direct gap, at Γ, is allowed: its Kane energy 2|p|²/m is 1.57 eV, as a mean over polarisations (2.4 across c and 0.00 along c). That is summed over the 2 transitions within about 0.03 eV of the lowest.", "Some polarisation reaches 1 per μm at 1.10 eV, and at 1.54 eV all of them do, a spread of 0.45 eV. By axis, it is first reached at 1.10 eV across c and 1.54 eV along c.", "Up to 8 eV, the mean ε₂, smoothed, has peaks of 1.8 at 1.9 eV and 15 at 4.5 eV.", "Light of 589 nm lies above the direct gap, so the index there is the real part of a complex one, which we haven't tested and which can change fast with the wavelength. The mean index rises by 0.1883 from 656 to 486 nm, for an Abbe number of 11.0, which doesn't count, since the crystal absorbs at or near those wavelengths.", "Sunlight (AM1.5G) offers 46.6 mA/cm² above the band gap of 1.03 eV, of which a film 500 nm thick on a mirror, with no reflection at its front, absorbs 40.5. With only the radiative loss of a perfect absorber with that gap, a film's efficiency would be 27.5%.", "The remaining notes are on the crystal's structure and ground state.", "Another structure of this formula, one from the Materials Project in space group I-42d, lies 68 meV per atom below the crystal.", "At its size, the gap in r²SCAN is typically 20 to 40% too narrow, by our tests, and can be under half the real one."]}, "run_times": {"this_property": ["HSE06 single point with band energies (4 atoms, 245 k-points, bands at 6 k-points): 14 s on 16 vCPUs (AMD EPYC).", "r²SCAN single point with independent-particle optics, 2 runs (4 atoms, 384 k-points): 7 s (1 k-point for the optics, 7 empty bands) and 40 s (18 empty bands) on 4 vCPUs (AMD EPYC).", "Together these used 6.9 vCPU-minutes."]}}